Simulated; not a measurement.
{"formula": "ScCoAl", "space_group": "Pnma", "property": "plasma frequency and Fermi velocity", "method": {"name": "r²SCAN", "program": "The DFT code and BoltzTraP2 26.3.1", "known_error": "In our tests on 28 metals, its plasma frequencies missed the measured ones by 13% in the median and were mostly too high, most of all in the magnets Fe and FeSn, at 1.7 and 2.6 times the measured."}, "notes": ["BoltzTraP2 interpolated the bands from 180 irreducible k-points. The sums over the Fermi surface are at 300 K, without spin–orbit coupling. The plasma frequency is Drude's, unscreened. All electrons are taken to have one mean free path λ, which isn't calculated. Correlations that make electrons heavier are left out.", "These are the figures of the magnetic order that is given, and can change much with that order.", "The remaining notes are on the crystal's structure and ground state.", "r²SCAN puts the magnetic metals Cr, Fe and Co too low in energy beside many of their compounds, so one that has been made can seem unstable, most of all where that element is among its competing phases."], "caution": "The crystal's structure or ground state is in some doubt; see the notes after the results.", "values": {"plasma_frequency_eV": 2.06, "rms_fermi_velocity_1e5_m_per_s": 2.3, "resistivity_times_mean_free_path_1e-16_ohm_m2": 29.2, "lowest_plasma_frequency_eV": 1.61, "highest_plasma_frequency_eV": 2.63, "resistivity_times_mean_free_path_along_best_axis_1e-16_ohm_m2": 18.8, "resistivity_times_mean_free_path_along_worst_axis_1e-16_ohm_m2": 47.8}, "structure": {"cell": {"a": 6.296, "b": 3.91, "c": 7.607}, "sites": [["Sc", "4c", 0.03, 0.25, 0.175], ["Co", "4c", 0.2635, 0.25, 0.8624], ["Al", "4c", 0.1424, 0.25, 0.5522]], "relaxed_in": "r²SCAN", "starting_structure": "a calculated one from the Open Quantum Materials Database"}, "ground_state": {"method": "r²SCAN", "program": "dft", "energy_above_hull_meV_per_atom": 55, "magnetic_order": "antiferromagnetic"}, "notes_on_the_results": {"notes": ["The plasma frequency is 2.63 eV along a, 1.78 along b and 1.61 along c, with a root mean square of 2.06. On their own k-mesh, these sums have 0.48 states per eV and atom at the Fermi level.", "The resistivity times λ is 18.8 × 10⁻¹⁶ Ω m² along a, 34.9 along b and 47.8 along c, with a harmonic mean of 29.2.", "The remaining notes are on the crystal's structure and ground state.", "Another structure of this formula, one from the Materials Project in space group Amm2, lies 18 meV per atom below the crystal.", "DFT often gives a metal weak moments that the real one lacks, so this one's may not be real.", "In its magnetic order, a distortion strains the crystal by up to 0.3%, which is averaged out in the structure that is given."]}, "run_times": {"this_property": ["r²SCAN single point with band energies, 3 runs (24 atoms, 240 k-points, spin-polarised): from 72 s (bands at 65 k-points) to 2.8 min (bands at 320 k-points) on 16 vCPUs (Intel Xeon), summing to 5.7 min.", "BoltzTraP2, band interpolation and Boltzmann transport, 2 runs (24 atoms, 22 bands): 4 s (65 irreducible k-points) and 5 s (180 irreducible k-points) on 4 vCPUs (AMD EPYC).", "Together these used 92 vCPU-minutes."]}}